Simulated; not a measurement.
{"step": "Ru(dmbd)* + O* → Ru(CH3C(CH)C(CH2)CH3)* + OH*", "abbreviations": {"dmbd": "2,3-dimethylbutadiene, C6H10"}, "face": "Ru(10-15)", "about": "Part of a network of reactions for the thermal atomic layer deposition of Ru on itself. The slab was cut from the crystal at rev-vdW-DF2's lattice (a = 2.711, c = 4.276 Å), and is 7.2 Å thick, with its lowest 50% of atoms held. It has narrow (0001) terraces, between steps of both close-packed sorts. In rev-vdW-DF2's tests of this slab with Cl, CO and an adatom, a finer k-mesh than the energies' moved an energy of adsorption by up to 0.01 eV (0.6%), a wider cell (where the site was the same) by 0.01 eV (0.6%), and more held layers by 0.13 eV (7.0%), where the percentages are of those energies' mean size.", "method": "Plane-wave PAW DFT in our DFT code. rev-vdW-DF2 made the structures and vibrations, from starts that learned potentials proposed, and r²SCAN+rVV10, optB88-vdW and RPBE are single points on those structures. optB88-vdW is close kin to rev-vdW-DF2, so their agreement shows little, and RPBE has no dispersion, so it binds large fragments too weakly. A star marks what is adsorbed. Each fragment is alone in its cell on a clean face, where a film that grows is crowded and rough. Energies are electronic, with no zero-point energy unless they say so. The slab is Ru80, with its lowest 40 atoms held, in a cell of 1.35 nm² by 25 Å, with a dipole correction. Its k-mesh is 2×2 shifted for structures and 3×3 for energies, which are extrapolated from a Gaussian smearing of 0.2 eV. Each energy had a search for lower electronic states. rev-vdW-DF2's also tested for a magnet, and the other methods have spin only where it found one. Wavenumbers are with the slab held still, so by the reduced mass the stretch of a bond to one of its atoms is too low, by up to about half where that atom is much the lighter. Reactants and products are each at their lowest found, and apart, from runs that aren't among those timed here. Atoms count as bonded within 1.22 times the sum of their covalent radii plus 0.1 Å, and hollows of different stacking aren't told apart.", "search": "The learned potential PET-MAD began 18 scans and 40 guesses with the bonds half made, and refined the lowest, which it also tried at 24 other places. Another learned potential climbed from 32 copies of the lowest tops. DFT tried 2 of the lowest paths, and a lower one may exist. Moves between sites and conformers are taken to be faster than the step. One calculator jumped between all these structures, which is the likely cause of any warning on its trajectory's energy.", "known_errors": ["Against 15 barriers of small molecules on Ru, Rh, Ir and NiAl, derived from measurements (three are those of functionals that match molecular beams, one of them RPBE), the mean absolute error was 0.41 eV (46% of the mean size) in rev-vdW-DF2, 0.50 (55%) in r²SCAN+rVV10, 0.35 (39%) in optB88-vdW and 0.16 (18%) in RPBE. On average rev-vdW-DF2 put the 7 from the gas 0.56 eV (77%) too low, the 5 splittings on the surface 0.29 eV (31%) too low and the 3 recombinations 0.28 eV (22%) too high. In rev-vdW-DF2, 29 differences between them of over 0.2 eV (0.87 on average) were 58% off, and 86% had the right sign. So rev-vdW-DF2 missed our pass mark (0.2 eV and 25%, with differences under 50% off and 85% right in sign). RPBE met it. Trends between faces are barely tested. No measured case had a halogen, a precursor or a large ligand, or was on Mo or a silicide.", "In all 26 whole reactions that were checked against tabulated enthalpies (of metal halides, carbonyls and RuO₄), all four methods put the way from the gaseous precursor to the film too far uphill, by a mean 1.6 to 1.9 eV a molecule (47% to 57% of the mean size). Their spread doesn't show this error, and how it's shared among the steps is unknown.", "A random 162 steps were searched again on PET-MAD alone, about three times as hard and from another seed. In rev-vdW-DF2 its top was over 0.1 eV lower (about 14% of a typical barrier) in 24, and that much higher in 11. Only 10 of the lower ones were converged saddles that lead to the products, and those were at most 0.5 eV lower.", "As a test of the program alone, VASP made r²SCAN+rVV10 single points on the same structures for 1099 steps of smaller fragments without spin. Its barriers differed from our DFT code's by a mean 0.004 eV (0.6% of their mean size), and by at most 0.03."], "outcome": "The top is a saddle that was converged on DFT's forces, with a negative curvature along its mode. DFT relaxations from its two sides gave the structures before and after it. Those could stop at 0.05 eV/Å, so either may be a shelf and no true minimum.", "top_above_the_reactants_eV": {"rev-vdW-DF2": 1.53, "r²SCAN+rVV10": 1.63, "optB88-vdW": 1.58, "RPBE": 1.46, "range": "0.17 eV, 11% of their mean size (0.10 eV without RPBE)"}, "reaction_energy_eV": {"rev-vdW-DF2": 0.27, "r²SCAN+rVV10": 0.31, "optB88-vdW": 0.27, "RPBE": 0.21, "range": "0.10 eV, 38% of their mean size (0.04 eV without RPBE)", "signs": "agree"}, "rates": {"about": "By transition-state theory, at kT/h over the highest in free energy of the top and the two sides, with no tunnelling, diffusion or count of equivalent paths. Where two fragments meet, a constant is per site, and is to be multiplied by both coverages. The adsorbate's atoms vibrate harmonically on a rigid slab, with imaginary modes and those under 50 cm⁻¹ raised to that, which understates the entropy of what is loosely bound.", "°C": [200, 300, 400], "forward": {"rev-vdW-DF2_zero_point_change_to_the_top_eV": -0.11, "rev-vdW-DF2_prefactor_over_the_top_at_300_°C_per_s": "1.6e+13", "log10_rate_constant_per_s": {"rev-vdW-DF2": [-2.0, 0.7, 2.6], "r²SCAN+rVV10": [-3.1, -0.2, 1.8], "optB88-vdW": [-2.6, 0.2, 2.2], "RPBE": [-1.2, 1.3, 3.1], "range": [1.9, 1.5, 1.3], "range_without_RPBE": [1.1, 0.9, 0.8]}}, "backward": {"rev-vdW-DF2_zero_point_change_to_the_top_eV": -0.11, "rev-vdW-DF2_prefactor_over_the_top_at_300_°C_per_s": "4.6e+12", "log10_rate_constant_per_s": {"rev-vdW-DF2": [0.4, 2.6, 4.1], "r²SCAN+rVV10": [-0.2, 2.0, 3.6], "optB88-vdW": [-0.1, 2.1, 3.7], "RPBE": [0.6, 2.7, 4.2], "range": [0.8, 0.7, 0.6], "range_without_RPBE": [0.6, 0.6, 0.5]}}}, "in_rev-vdW-DF2": {"apart": {"Ru(dmbd)*": "Ru to 5 Ru; C to 1 Ru; C to 2 Ru", "O*": "O to 2 Ru", "Ru(CH3C(CH)C(CH2)CH3)*": "Ru to 5 Ru; C to 1 Ru (×4)", "OH*": "O to 2 Ru"}, "along_the_path": {"before": {"eV_against_the_top_on_the_structures_mesh": -1.25, "parting_C2–H3_Å": 1.09, "forming_H3–O18_Å": 2.43, "bonded": "Ru to 5 Ru; C to 1 Ru; O to 2 Ru"}, "top": {"eV_against_the_top_on_the_structures_mesh": 0.0, "parting_C2–H3_Å": 1.45, "forming_H3–O18_Å": 1.21, "bonded": "Ru to 5 Ru; C to 1 Ru; O to 2 Ru"}, "after": {"eV_against_the_top_on_the_structures_mesh": -0.35, "parting_C2–H3_Å": 2.58, "forming_H3–O18_Å": 0.98, "bonded": "Ru to 5 Ru; C to 1 Ru; O to 2 Ru"}}, "at_the_top": {"bonds_to_the_slab_Å": {"Ru1–Ru(s)": [2.48, 2.56, 2.6, 2.61, 2.61], "C2–Ru(s)": [2.25], "O18–Ru(s)": [2.01, 2.03]}, "own_bonds_Å": {"Ru1–C2": 2.15, "Ru1–C5": 2.15, "C2–C5": 1.47, "C5–C6": 1.51, "Ru1–C10": 2.19, "C5–C10": 1.45, "Ru1–C11": 2.25, "C10–C11": 1.45, "C10–C14": 1.51, "H3–O18": 1.21}, "bader_charge_e": -0.78, "bader_charges_e": {"Ru1": 0.28, "C2": -0.43, "C5": -0.08, "C6": 0.02, "C10": -0.08, "C11": -0.2, "C14": 0.03, "O18": -0.94}, "work_function_eV": {"clean": 4.87, "with_it": 4.43}, "d_band_centre_of_the_bonded_atoms_when_clean_eV": -1.42, "largest_move_of_a_slab_atom_Å": 0.17, "wavenumbers_cm-1": "1445i 51 80 98 131 141 143 153 158 194 221 289 301 339 355 432 454 464 483 518 573 581 701 718 772 862 892 967 975 996 1007 1054 1101 1180 1208 1247 1301 1348 1353 1362 1409 1415 1426 1438 1444 2920 2930 2938 2963 2984 2993 3007 3034 3072", "structure_Å": "Ru1 0.00 0.00 0.55; C2 -1.88 0.29 1.56; H3 -3.24 -0.18 1.62; H4 -1.95 1.36 1.80; C5 -0.97 -0.52 2.39; C6 -1.34 -1.92 2.81; H7 -1.54 -1.94 3.89; H8 -0.55 -2.65 2.59; H9 -2.25 -2.25 2.29; C10 0.32 0.03 2.72; C11 0.69 1.34 2.23; H12 -0.04 2.15 2.21; H13 1.71 1.66 2.47; C14 1.35 -0.77 3.48; H15 1.29 -1.85 3.28; H16 2.36 -0.43 3.25; H17 1.19 -0.63 4.57; O18 -4.42 -0.41 1.50; Ru(s) -0.28 1.49 -1.52; Ru(s) 0.04 -1.39 -1.50; Ru(s) -2.33 -0.20 -0.59; Ru(s) 1.93 1.63 -0.10; Ru(s) 2.27 -1.10 -0.13; Ru(s) -4.65 0.99 0.05; Ru(s) -4.31 -1.81 0.07"}}, "run_times": ["a search for a fragment's poses with the learned potential PET-MAD (97 atoms): 993 s on 16 vCPUs (AMD EPYC).", "a search for a step's saddles with the learned potential PET-MAD (98 atoms): 845 s on 16 vCPUs (AMD EPYC).", "rev-vdW-DF2 search for a saddle and its ends in our DFT code, with the learned potential PET-MAD choosing the steps (98 atoms): 3,237 s on 16 vCPUs (Intel Xeon).", "rev-vdW-DF2 relaxation of a slab in our DFT code (80 atoms): 45 s on 16 vCPUs (AMD EPYC).", "rev-vdW-DF2 single point on a slab in our DFT code, with a search for lower electronic states, 3 runs (80 to 98 atoms): 31 to 427 s each on 16 vCPUs (AMD EPYC).", "r²SCAN+rVV10 single point on a slab in our DFT code, with a search for lower electronic states, 2 runs (80 to 98 atoms): 170 to 201 s each on 16 vCPUs (AMD EPYC).", "optB88-vdW single point on a slab in our DFT code, with a search for lower electronic states, 2 runs (80 to 98 atoms): 45 to 229 s each on 16 vCPUs (AMD EPYC, Intel Xeon).", "RPBE single point on a slab in our DFT code, with a search for lower electronic states, 2 runs (80 to 98 atoms): 39 to 79 s each on 16 vCPUs (AMD EPYC, Intel Xeon).", "searches for saddles and their ends with a learned potential, and not DFT (98 atoms): 20 s on one shared H100.", "rev-vdW-DF2 force constants of an adsorbate by finite differences in our DFT code, 3 runs (98 atoms): 837 to 2,457 s each on 16 vCPUs (AMD EPYC, Intel Xeon)."]}